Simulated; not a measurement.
{"formula": "TiCoRhIr", "space_group": "Pmmm", "property": "magnetic moments under pressure", "method": {"name": "r²SCAN, from cells of slightly less and more volume with the shape and atoms relaxed, at 0 K", "program": "dft", "known_error": "In our tests of r²SCAN on three strongly magnetic metals, the net moment's fall with pressure was within 12% of the measured one in two of them, but three times too small in YFe₂, and in 29 crystals whose d ln m/d ln V was 1 or more, another meta-GGA found no magnetic order in half, and typically differed by a factor of two in the rest."}, "notes": ["The values leave out spin–orbit coupling.", "The remaining notes are on the crystal's structure and ground state.", "r²SCAN puts the magnetic metals Cr, Fe and Co too low in energy beside many of their compounds, so one that has been made can seem unstable, most of all where that element is among its competing phases.", "r²SCAN can give a metal moments that are too large, or that the real one lacks, and can choose the wrong order."], "caution": "The crystal's structure or ground state is in some doubt; see the notes after the results.", "values": {"log_moment_slope_with_log_volume": 1.72, "hydrostatic_bulk_modulus_GPa": 235}, "structure": {"cell": {"a": 3.597, "b": 3.808, "c": 3.927}, "sites": [["Ti", "1a", 0, 0, 0], ["Co", "1g", 0, 0.5, 0.5], ["Rh", "1f", 0.5, 0.5, 0], ["Ir", "1d", 0.5, 0, 0.5]], "relaxed_in": "r²SCAN", "starting_structure": "a calculated one from the Alexandria database"}, "ground_state": {"method": "r²SCAN", "program": "dft", "energy_above_hull_meV_per_atom": 48, "magnetic_order": "antiferromagnetic"}, "notes_on_the_results": {"notes": ["With 2% less and more volume (steps of 0.02 in ln V), and the shape and atoms relaxed, in the same magnetic order, the pressure changes by +4.92 and −4.48 GPa, which is a bulk modulus of 235 GPa. Each 1% of volume changes a by 0.26%, b by 0.33% and c by 0.42%.", "The integral of the spin density's size, which is 0.53 μB per atom, changes by −3.49% when squeezed and by +3.37% when stretched, so d ln m/d ln V is 1.72.", "The remaining notes are on the crystal's structure and ground state.", "Against the structure on which the magnetic orders were first compared, the lowest one's relaxation strains the crystal by up to 2.9%."]}, "run_times": {"this_property": ["r²SCAN relaxation in a fixed cell, 6 runs (8 atoms, 784 k-points, spin-polarised, 1 step): 17 to 64 s each on 16 vCPUs, summing to 3.1 min."]}}